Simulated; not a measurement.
{"formula": "Ba3P6O6N8", "space_group": "P-3", "property": "point defect", "of": {"defect": "O on N's site", "site": ["N", "6g", 0.0229, 0.3283, 0.4019]}, "method": {"name": "HSE06 supercell at one k-point, with the atoms held where r²SCAN left them after a search in PBEsol, and corrected for its size", "program": "VASP 6.6.1, with our DFT code for the band gap and the permittivities, and pydefect 0.10.1 for the correction"}, "notes": ["Only the nearest neighbours are listed, so longer bonds may be left out.", "The remaining notes are on the crystal's structure and ground state.", "The gap in r²SCAN is typically 20 to 30% too narrow, by our tests."], "caution": "Some of these results are doubtful; see the notes after them.", "values": {"host_band_gap_eV": 6.03, "stable_charges": [1, -1], "transition_levels": [{"charges": "+1/-1", "above_valence_band_eV": 3.44, "below_conduction_band_eV": 2.58}]}, "structure": {"cell": {"a": 7.419, "c": 6.333}, "sites": [["Ba", "1a", 0, 0, 0], ["Ba", "2d", "1/3", "2/3", 0.1146], ["P", "6g", 0.1763, 0.4002, 0.6027], ["O", "6g", 0.0772, 0.3679, 0.8211], ["N", "2d", "1/3", "2/3", 0.5724], ["N", "6g", 0.0229, 0.3283, 0.4019]], "relaxed_in": "r²SCAN", "starting_structure": "a measured one from the Crystallography Open Database"}, "ground_state": {"method": "r²SCAN", "program": "our DFT code", "energy_above_hull_meV_per_atom": 0, "magnetic_order": "none"}, "notes_on_the_results": {"notes": ["Charges from +1 to −1 were calculated, in a supercell of 69 atoms whose images lie 9.8 Å apart. There, at one mean-value k-point, away from Γ, VASP relaxed 13 defect structures with PBEsol, and then, with r²SCAN, the best at each charge that the defect held. A relaxation stops, often at its first step in the second functional, once it is predicted to gain under 4 meV more in the first or 8 meV in the second, and that gain is counted. One that runs out of steps may have up to 50 meV left. The size correction (after Kumagai and Oba) uses a static permittivity of 9.9 to 11.0 by axis. Of two sites it is on the one that is lowest at a charge of +1, by 1.13 eV in PBEsol. Its other charges were started only there, and on another site its levels may differ.", "VASP then ran HSE06 on three of the defect's structures and on the perfect cell, with the atoms held. Those are the states that were stable in r²SCAN or might become so, and the hybrid hasn't tested any other charge. The valence-band top is the perfect cell's highest level, moved by r²SCAN's step from its k-point to the true top, and the gap of 6.0 eV is HSE06's by our DFT code.", "As the Fermi level rises through the gap, the defect's charge goes from +1 to −1. (+1/−1) lies 3.44 eV above the valence-band top and 2.58 eV below the conduction-band bottom. It takes more than one electron at once (negative U), and there the charge 0 lies 0.66 eV higher.", "Counting from the valence-band top, the study from r²SCAN's energies, in the same gap, has (+1/−1) at 3.41 eV.", "At a charge of +1, it has 2 P at 1.63 Å, where N had 2 P at 1.60 Å. At a charge of −1, it has 1 P at 1.51 Å, where N had 2 P at 1.60 Å (of which 1 P is now 2.74 Å away), and lies 1.1 Å off the site.", "HSE06 often makes so wide a gap too narrow, by a few tenths of an eV or, in the widest, by over 2 eV, so levels may lie further from one edge or both than is given, and one just inside the true gap may be missed."], "on_the_method": {"known_error": "This sort of defect wasn't checked systematically, but donors' levels deeper than 0.1 eV were 0.3 eV from measured ones on average, and anion vacancies' 0.5 eV."}}, "run_times": {"this_property": ["Our DFT code, r²SCAN single point (23 atoms, 36 k-points): 11 s on 4 vCPUs (AMD EPYC).", "Our DFT code, HSE06 single point with band energies (23 atoms, 18 k-points, bands at 2 k-points): 61 s on 16 vCPUs (AMD EPYC).", "Our DFT code, r²SCAN single point with band energies (23 atoms, 80 k-points, bands at 4 k-points): 15 s on 4 vCPUs (AMD EPYC).", "Our DFT code, r²SCAN DFPT Γ-point phonons, permittivity and Born charges with their ground state (23 atoms, 36 k-points, further k-points of its own for the field's response): 33 s on 16 vCPUs (AMD EPYC).", "pydefect, finite-size charge corrections, 14 runs: 2 to 4 s each on 4 vCPUs (AMD EPYC), summing to 42 s.", "Its runs, timed or not, include those on the perfect crystal, and the semilocal search for the defect's structures."]}}